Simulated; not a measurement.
{"formula": "Au7Sn", "space_group": "C2/m", "property": "relaxed structure and formation energy", "method": {"name": "r²SCAN", "program": "dft", "known_error": "On alloys and other crystals with few anions or none in our tests, it missed measured formation enthalpies by 0.05 eV per atom and volumes by 1.5% on average. Its competing phases and elements may have used any of our builds. Put on one zero, their energies agreed within 0.13 meV per atom in nine of ten, but about one magnetic run in fifty ended in another state."}, "notes": ["The values with spin–orbit coupling rest on a further run, with no atom moved. All the others leave it out.", "The hull is built from a list of measured and predicted phases of these elements, in the same method. Most of those were relaxed by a learned potential and then loosely by DFT, which in a few left the potential's cell as it was.", "In our tests the cohesive energies of 22 transition metals missed by 0.4 eV per atom on average, and a compound carries its elements' errors in proportion.", "The states at the Fermi level are averaged over about 0.1 eV.", "A label such as Au1 counts that element's sites, in the structure's order.", "The formation energy is relative to fcc Au and grey Sn.", "r²SCAN puts grey tin, the reference for Sn, about 0.1 eV per atom too far below white tin, the metal (against the real difference in Mehl et al., arXiv:2010.07168). So a metal's formation energy can be about 0.1 eV too high for each Sn atom, as our fit to measured intermetallics also finds, with a wide scatter. That changes its energy above the hull only where elemental Sn is a competing phase."], "structure": {"cell": {"a": 9.425, "b": 4.186, "c": 8.19, "beta": 115.54}, "sites": [["Au", "2a", 0, 0, 0], ["Au", "4i", 0.2456, 0, 0.3691], ["Au", "4i", 0.2522, 0, 0.8788], ["Au", "4i", 0.4996, 0, 0.2472], ["Sn", "2c", 0, 0, 0.5]], "relaxed_in": "r²SCAN", "before_relaxation": {"source": "a calculated one from the Alexandria database", "space_group": "P-1", "cell": {"a": 4.26, "b": 5.225, "c": 7.759, "alpha": 75.81, "beta": 74.72, "gamma": 65.99}, "sites": [["Au", "1a", 0, 0, 0], ["Au", "2i", 0.246, 0.8738, 0.631], ["Au", "2i", 0.2515, 0.378, 0.1203], ["Au", "2i", 0.4985, 0.7573, 0.2486], ["Sn", "1g", 0, 0.5, 0.5]]}}, "values": {"formation_energy_eV_per_atom": 0.008, "energy_above_hull_meV_per_atom": 40, "cohesive_energy_eV_per_atom": 3.39, "band_gap_eV": 0.0, "states_at_fermi_level_per_eV_per_atom": 0.3, "unenhanced_sommerfeld_coefficient_mJ_per_K2_per_mol_of_atoms": 0.71, "density_g_per_cm3": 17.06, "volume_Å3_per_atom": 18.22, "magnetic_order": "none", "formation_energy_with_spin_orbit_eV_per_atom": 0.013, "band_gap_with_spin_orbit_eV": 0.0, "states_at_fermi_level_with_spin_orbit_per_eV_per_atom": 0.31, "dimensions_of_bonding": 3, "is_polar": false, "nearest_neighbours_Å": {"Au–Au": 2.9, "Au–Sn": 2.94}, "neighbours": {"Au1": "12 Au (6 at 2.91, 2 at 2.94 and 4 at 2.97 Å) [cuboctahedron]", "Au2": "9 Au at 2.91 to 3.02 Å and 3 Sn (1 at 2.94 and 2 at 3.01 Å) [cuboctahedron]", "Au3": "11 Au at 2.90 to 2.99 Å and 1 Sn at 2.99 Å [cuboctahedron]", "Au4": "10 Au at 2.91 to 3.02 Å and 2 Sn at 2.94 Å [cuboctahedron]", "Sn": "12 Au (6 at 2.94, 2 at 2.99 and 4 at 3.01 Å) [cuboctahedron]"}, "lowest_mixture_of_other_formulas": [{"formula": "Au", "share_of_atoms": 0.75}, {"formula": "AuSn", "space_group": "P6_3/mmc", "share_of_atoms": 0.25, "formation_energy_eV_per_atom": -0.13, "structure_is_from": "the Materials Project"}], "energy_above_that_mixture_meV_per_atom": 40}, "notes_on_the_results": {"notes": ["DFT reaches this structure both by itself and after a learned potential has taken the relaxation's first steps. No distortion of lower symmetry was looked for, except any that an order of spins or orbitals brings, so the crystal may be unstable against one.", "The crystal's relaxation began in space group P-1 with 8 atoms in the primitive cell, and ended within 0.03 Å of the higher symmetry of space group C2/m.", "Another structure of this formula, one from Alexandria in space group P-1, lies 3 meV per atom above the crystal, which counts as a tie, and has nearly the same volume.", "No lower state came from starting with parallel spins."]}, "run_times": {"relaxation_and_ground_state": ["The learned potential PET-MAD, first guess at the structure, which DFT may not use (8 atoms): 11 s on 4 vCPUs (Intel Xeon).", "r²SCAN single point, 3 runs (8 atoms): from 15 s (252 k-points, light settings) to 19 s (80 k-points, spin-polarised) on 4 vCPUs (AMD EPYC), summing to 53 s.", "r²SCAN single point, 2 runs (8 atoms, 252 k-points, spin-polarised, light settings): 10 to 12 s each on 16 vCPUs (AMD EPYC).", "r²SCAN relaxation, 3 runs (8 atoms): from 7 s (105 k-points, 5 steps) to 53 s (600 k-points, 9 steps) on 16 vCPUs (AMD EPYC), summing to 98 s.", "r²SCAN single point with band energies (8 atoms, 320 k-points, bands at 777 k-points): 23 s on 16 vCPUs (AMD EPYC).", "r²SCAN single point with density of states (8 atoms, 140 k-points, 1,120-point k-mesh for the density of states): 16 s on 16 vCPUs (AMD EPYC).", "r²SCAN+SOC single point with density of states (8 atoms, 140 k-points, 1,120-point k-mesh for the density of states): 50 s on 16 vCPUs (AMD EPYC).", "Together these used 60 vCPU-minutes."]}}